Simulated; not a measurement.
{"formula": "Rb2KHgF5", "space_group": "Immm", "property": "effective masses", "method": {"name": "r²SCAN without spin–orbit coupling or phonons, as the bare bands' conductivity masses, averaged over each edge's carriers at 300 K", "program": "The DFT code and BoltzTraP2 26.3.1", "known_error": "In our tests against HSE06 with spin–orbit coupling, r²SCAN's mean masses were 8% off for the electrons of 12 semiconductors and 13% off for the holes of nine, which were mostly too light."}, "notes": ["A carrier's mass is the harmonic mean over directions.", "The distance to the next band is the least at one k-point, among the states within 0.1 eV of the edge.", "Spin–orbit coupling on its heavy atoms can change the masses markedly.", "Values are capped at 50 mₑ. A heavier mass is only rough, and the interpolation's noise can make it far too light.", "Coordinates of k are in the reciprocal axes of the conventional cell.", "The remaining notes are on the crystal's structure and ground state.", "The gap of a halide in r²SCAN is typically 25 to 35% too narrow, by our tests.", "With spin–orbit coupling a gap in r²SCAN is usually too narrow, so it needn't be nearer the real one than the gap without."], "structure": {"cell": {"a": 4.444, "b": 6.306, "c": 13.357}, "sites": [["Rb", "4i", 0, 0, 0.2907], ["K", "2b", 0, 0.5, 0.5], ["Hg", "2d", 0.5, 0, 0.5], ["F", "2c", 0.5, 0.5, 0], ["F", "8l", 0, 0.2495, 0.1257]], "relaxed_in": "r²SCAN", "starting_structure": "a calculated one from the Alexandria database"}, "values": {"electron_mass_mₑ": 0.69, "electron_masses_by_direction_mₑ": {"along a": 0.6, "along c": 0.7, "along b": 0.8}, "electron_density_of_states_mass_mₑ": 0.68, "effective_density_of_conduction_states_at_300_K_per_cm3": 1.4e+19, "conduction_bottom_at": "Γ", "distance_to_the_next_conduction_band_eV": 2.83, "hole_mass_mₑ": 1.7, "hole_masses_by_direction_mₑ": {"along a": 0.58, "along b": 16, "along c": "over 50"}, "hole_density_of_states_mass_mₑ": 6.2, "effective_density_of_valence_states_at_300_K_per_cm3": 3.9e+20, "valence_top_at": "zone-boundary point k = (0.5, 0.5, 0)", "distance_to_the_next_valence_band_eV": 0.32}, "ground_state": {"method": "r²SCAN", "program": "dft", "energy_above_hull_meV_per_atom": 64, "magnetic_order": "none"}, "notes_on_the_results": {"notes": ["Holes, whose edge lies at the zone-boundary point k = (0.5, 0.5, 0): 0.58 mₑ along a, 15.7 along b and 2300 along c, with a harmonic mean of 1.68. Their density-of-states mass, with all bands and valleys, is 6.18 mₑ. At the edge's own wavevector, the next band lies 0.53 eV lower. Among the states within 0.1 eV of the edge, that vertical distance falls to about 0.32 eV."]}, "run_times": {"this_property": ["r²SCAN single point with band energies, 2 runs (9 atoms, 48 k-points): 7 s (bands at 1 k-point) and 18 s (bands at 65 k-points) on 4 vCPUs (Intel Xeon).", "r²SCAN single point with band energies, 4 runs (9 atoms, 48 k-points): from 7 s (bands at 280 k-points) to 15 s (bands at 320 k-points) on 16 vCPUs (Intel Xeon), summing to 39 s.", "BoltzTraP2, band interpolation and Boltzmann transport (9 atoms, 3 bands, 560 irreducible k-points): 5 s on 4 vCPUs (AMD EPYC).", "Together these used 12 vCPU-minutes."]}}